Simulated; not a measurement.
{"material": "Ir", "structure_type": "fcc", "space_group": "Fm-3m (225)", "method": "Plane-wave PAW DFT, on a perfect, fully ordered crystal. r²SCAN, PBEsol and RPBE each relaxed it at 0 K within its space group, and searched its primitive cell for a lower electronic or magnetic state. Each keeps its own lattice. The main method is r²SCAN, whose lattice and moments any further method takes, with no such search. Spin–orbit coupling is left out unless it's named. Each film or square line is a flawless single crystal at 295 K, with the bulk's bands, and with walls that are assumed to scatter every electron diffusely. Grain boundaries, liners, surface states and confinement are left out, so the narrowest widths only show that model's limit. It's solved in the relaxation-time approximation, in which each state takes the transport time of the nearest patch of the Fermi surface in the bulk's full Boltzmann solution for scattering by phonons. A mean is over 192 evenly spread orientations, as for long grains in series.", "lab_check": "This model passed its lab check on elemental metals' films. With diffuse faces the main method differed from 16 measured rises in resistivity of thin single-crystal films, of 6 elemental metals and nearly all from one laboratory, by 39% on average (12 too low), where our limit for passing is 50%, and gave about half of the one magnet's. It differed from 12 less certain values by a factor of 1.5 on average. An earlier study of this model missed a stricter limit on more films. Lines are unchecked. No compound has a firm check.", "conventional_cell_by_method": {"r²SCAN": {"a_A": 3.845}, "PBEsol": {"a_A": 3.8303}, "RPBE": {"a_A": 3.8862}}, "primitive_cell_in_r²SCAN": {"vectors_A": [[0.0, 1.9225, 1.9225], [1.9225, 0.0, 1.9225], [1.9225, 1.9225, 0.0]], "fractional_sites": [["Ir", 0.0, 0.0, 0.0]]}, "largest_difference_from_a_fuller_solution_on_the_Cartesian_axes_at_5_to_20_nm_percent": {"r²SCAN": 0.8, "PBEsol": 0.7, "RPBE": 0.8, "r²SCAN with spin–orbit coupling": 0.8}, "widths_nm": [2, 3, 4, 5, 7, 10, 15, 20, 30, 50], "mean_resistivity_uohm_cm": {"r²SCAN": {"bulk": 4.66, "film": [13.0, 10.5, 9.1, 8.24, 7.23, 6.45, 5.83, 5.51, 5.21, 4.98], "line": [22.9, 16.8, 13.8, 11.9, 9.82, 8.22, 6.97, 6.35, 5.75, 5.29]}, "PBEsol": {"bulk": 4.25, "film": [12.4, 9.93, 8.6, 7.77, 6.79, 6.02, 5.41, 5.1, 4.8, 4.57], "line": [22.2, 16.2, 13.2, 11.4, 9.35, 7.77, 6.54, 5.93, 5.34, 4.88]}, "RPBE": {"bulk": 5.01, "film": [13.5, 10.9, 9.52, 8.65, 7.62, 6.82, 6.19, 5.88, 5.57, 5.33], "line": [23.4, 17.3, 14.2, 12.4, 10.2, 8.6, 7.34, 6.72, 6.12, 5.65]}, "r²SCAN with spin–orbit coupling": {"bulk": 5.33, "film": [14.2, 11.5, 10.0, 9.11, 8.04, 7.21, 6.55, 6.22, 5.9, 5.66], "line": [24.5, 18.2, 14.9, 13.0, 10.7, 9.05, 7.75, 7.1, 6.47, 5.99]}}, "least_and_most_of_the_orientations_tried_in_r²SCAN_uohm_cm": {"film": {"5 nm": [7.03, 9.55], "10 nm": [5.94, 7.02], "20 nm": [5.31, 5.75]}, "line": {"5 nm": [10.3, 13.7], "10 nm": [7.6, 9.06], "20 nm": [6.13, 6.75]}}, "by_top_face_in_r²SCAN_uohm_cm": {"(001), with the current along [110]": {"film": {"5 nm": 8.36, "10 nm": 6.59, "20 nm": 5.6}, "line": {"5 nm": 10.3, "10 nm": 7.61, "20 nm": 6.15}}, "(001), with the current at right angles to [110]": {"film": {"5 nm": 8.36, "10 nm": 6.59, "20 nm": 5.6}, "line": {"5 nm": 10.3, "10 nm": 7.61, "20 nm": 6.15}}, "(110), with the current along [1-10]": {"film": {"5 nm": 7.31, "10 nm": 6.03, "20 nm": 5.32}, "line": {"5 nm": 10.3, "10 nm": 7.61, "20 nm": 6.15}}, "(110), with the current at right angles to [1-10]": {"film": {"5 nm": 9.55, "10 nm": 7.02, "20 nm": 5.75}, "line": {"5 nm": 13.7, "10 nm": 9.06, "20 nm": 6.75}}, "(111), with the current along [10-1]": {"film": {"5 nm": 7.08, "10 nm": 5.97, "20 nm": 5.32}, "line": {"5 nm": 10.3, "10 nm": 7.6, "20 nm": 6.13}}, "(111), with the current at right angles to [10-1]": {"film": {"5 nm": 7.08, "10 nm": 5.97, "20 nm": 5.32}, "line": {"5 nm": 12.1, "10 nm": 8.2, "20 nm": 6.31}}}, "mean_resistivity_of_a_10_nm_line": {"range_across_methods_as_percent_of_their_mean": 15.0, "over_copper's_in_the_same_functional": {"r²SCAN": 1.01, "PBEsol": 0.968, "RPBE": 0.991, "r²SCAN with spin–orbit coupling": 1.11}}, "mean_resistivity_of_a_5_nm_line": {"range_across_methods_as_percent_of_their_mean": 13.0, "over_copper's_in_the_same_functional": {"r²SCAN": 0.823, "PBEsol": 0.797, "RPBE": 0.802, "r²SCAN with spin–orbit coupling": 0.895}}, "run_times": ["r²SCAN relaxation of the crystal, with a search for lower electronic states, in the DFT code (1 atoms): 20 s on 16 vCPUs (AMD EPYC).", "PBEsol relaxation of the crystal, with a search for lower electronic states, in the DFT code (1 atoms): 9 s on 32 vCPUs (AMD EPYC).", "RPBE relaxation of the crystal, with a search for lower electronic states, in the DFT code (1 atoms): 13 s on 32 vCPUs (AMD EPYC).", "r²SCAN phonons and phonon-limited resistivity, in the DFT code (1 atoms): 140 s on 32 vCPUs (AMD EPYC).", "PBEsol phonons and phonon-limited resistivity, in the DFT code (1 atoms): 94 s on 32 vCPUs (AMD EPYC).", "RPBE phonons and phonon-limited resistivity, in the DFT code (1 atoms): 72 s on 32 vCPUs (AMD EPYC).", "r²SCAN with spin–orbit coupling phonons and phonon-limited resistivity, in the DFT code (1 atoms): 297 s on 32 vCPUs (AMD EPYC)."]}